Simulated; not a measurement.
{"reaction": "Ta(NEtMe)5 → Ta(NHMe)(NEtMe)4 + C2H4", "what": "Loss of an alkene from NEtMe in pentakis(ethylmethylamido)tantalum, in the gas", "ligands": {"NEtMe": "ethylmethylamido", "NHMe": "methylamido"}, "about": "Each species is calculated as one uncharged molecule in vacuum, in its lowest form found, whatever its form in a real solid, liquid or vapour. Molecules are chosen to fill series, and some have never been made.", "series": ["Loss of an alkene from NEtMe in M(NEtMe)5, in the gas", "Loss of an alkene from X in TaX5, in the gas", "Loss of an alkene from NEtMe in Ta(NEtMe)Z4, in the gas"], "method": {"program": "The DFT code, in Gaussian basis sets, with all electrons and scalar relativity (X2C).", "structures": "Shapes, conformers and spins were searched with the learned potential OrbMol-v2. The lowest few of each spin were then relaxed in PBE0-D3(BJ), which also gave the harmonic vibrations. That used x2c-TZVPPall on C and H, and the energies' basis on other atoms.", "energies": "Single points on those structures, each with a search for lower electronic states, in x2c-TZVPPall (quadruple zeta from K on) with added diffuse functions, and with no counterpoise correction. Open shells are unrestricted, and so is a singlet where that lowers it. Each species has the spin that is lowest in ωB97M-V, which is the main method. ωB97M(2) is a double hybrid.", "thermal_terms": "An ideal gas at 1 bar, of rigid rotors with PBE0-D3(BJ)'s unscaled harmonic vibrations. The entropy of modes under about 100 cm⁻¹ is damped by Grimme's formula. Only one conformer counts, so entropies and free energies of floppy molecules are rough. All the methods share these terms, and the spin–orbit shift.", "charges_and_bond_orders": "Intrinsic charges and spin populations come from the DFT code's own form of intrinsic atomic orbitals, and bond orders are Wiberg–Mayer indices in similar orbitals.", "spin_orbit_coupling": "Its shift is that of self-consistent two-component PBE0, in a triple-zeta basis with spin–orbit core potentials on heavy atoms. A light degenerate radical has its first-order lowering instead, and a free F, Cl or Br atom has its hydride's shift plus that lowering (an atom's from the DFT code's built-in PBE atom)."}, "check_against_measurements": "This kind of step is unchecked, as the check had no such case. On 16 measured enthalpies of reductive elimination (of H2, CH4, SiH4 or a halogen, mostly from groups 13 and 14), ωB97M-V is off by a mean of 11 kJ/mol (3.7%), and passes the marks that were set beforehand.", "check_of_the_search": "Of 139 random reactions that were searched again, with 2.5 times the effort and other random starts, 0 of 263 species and 2 of 32 saddles came out over 4 kJ/mol lower. The largest fall in a barrier was 41 kJ/mol (13%). The reaction enthalpies moved by a mean of 0.1 kJ/mol (0.04%). That leaves out 1 whose repeat hadn't ended.", "products_less_reactants": {"enthalpy_at_298_K_kJ_per_mol": {"ωB97M-V": 71.7, "PBE0-D3(BJ)": 81.5, "r²SCAN-D4": 72.9, "ωB97M(2)": 75.8}, "agreement": "The 4 values agree on its sign. They span 10 kJ/mol, or 14% of ωB97M-V's.", "its_parts_kJ_per_mol": {"ωB97M-V electronic energy": 82.9, "spin–orbit shift": 0.1, "PBE0-D3(BJ) zero-point energy": -16.1, "heating to 298 K": 4.8}, "PBE0-D3(BJ)_entropy_at_298_K_J_per_mol_K": 185, "ωB97M-V_Gibbs_energy_at_1_bar_kJ_per_mol": {"298 K": 16, "500 K": -21, "700 K": -57}, "D3(BJ)_dispersion's_part_of_PBE0's_value_kJ_per_mol": 24.5}, "barrier": {"path": "One step, in the reactant's spin, in which a hydrogen moves from the alkyl group's second carbon to the ligand's donor atom, whose bond to that group breaks. No other mechanism was searched, and one may be faster.", "search": "It's the lowest found in 48 tries with the learned potential OrbMol-v2, refined in PBE0-D3(BJ). Only the potential's own saddle, which lies close by, was followed downhill to both sides.", "check_against_measurements": "This kind of step is unchecked, as the check had no such case. A check on 9 measured activation energies (of β-hydride elimination from alkyls of B, Al and Ga, and of the decay of SiH4, Si2H6 and GeH4) missed its marks, as only 5 gave a saddle in PBE0. With ωB97M-V added for such saddles, 9 of the same cases give one, and ωB97M-V is off by a mean of 10 kJ/mol (6.3%), and most on Si2H6, whose saddle lies under its products. Its changes between like molecules are 83% off, and too few are clear for a verdict.", "from_the_separate_reactants_to_the_saddle_without_tunnelling": {"enthalpy_at_298_K_kJ_per_mol": {"ωB97M-V": 266.4, "PBE0-D3(BJ)": 258.9, "r²SCAN-D4": 254.3, "ωB97M(2)": 268.0}, "agreement": "The 4 values agree on its sign. They span 14 kJ/mol, or 5% of ωB97M-V's.", "its_parts_kJ_per_mol": {"ωB97M-V electronic energy": 280.6, "spin–orbit shift": -0.1, "PBE0-D3(BJ) zero-point energy": -13.5, "heating to 298 K": -0.5}, "PBE0-D3(BJ)_entropy_at_298_K_J_per_mol_K": -5, "ωB97M-V_Gibbs_energy_at_1_bar_kJ_per_mol": {"298 K": 268, "500 K": 269, "700 K": 269}, "D3(BJ)_dispersion's_part_of_PBE0's_value_kJ_per_mol": -2.9}, "saddle_in_PBE0-D3(BJ)": {"imaginary_wavenumber_cm⁻¹": 721, "breaking": [{"bond": "C–H", "length_Å": 1.718, "order": 0.27}, {"bond": "N–C", "length_Å": 1.546, "order": 0.88}], "forming": [{"bond": "N–H", "length_Å": 1.131, "order": 0.59}], "moving_hydrogen's_intrinsic_charge_e": 0.27, "centre's_intrinsic_charge_e": 1.53, "atoms_Å": "Ta 0.000 0.000 0.000; C 2.083 3.078 -1.244; C 2.442 1.600 -1.211; N 1.820 0.872 -0.120; C 2.645 0.950 1.072; H 1.009 3.209 -1.403; H 2.608 3.587 -2.056; H 2.349 3.579 -0.311; H 3.531 1.494 -1.132; H 2.166 1.141 -2.157; H 3.602 0.440 0.903; H 2.156 0.475 1.922; H 2.874 1.984 1.358; C -0.267 -0.160 3.852; C -1.112 0.415 2.727; N -0.320 1.045 1.682; C 0.027 2.404 2.009; H 0.358 0.605 4.316; H 0.386 -0.945 3.466; H -0.899 -0.593 4.631; H -1.828 1.143 3.134; H -1.718 -0.384 2.289; H 0.577 2.475 2.956; H -0.870 3.031 2.112; H 0.646 2.839 1.226; C 0.752 -2.513 -2.981; C 1.442 -1.240 -2.600; N 0.251 -0.370 -2.136; C -0.184 0.533 -3.200; H -0.311 -1.334 -2.325; H 1.050 -3.381 -2.391; H 0.783 -2.745 -4.044; H 1.943 -0.709 -3.413; H 2.143 -1.310 -1.766; H -1.112 1.030 -2.922; H -0.349 -0.042 -4.118; H 0.565 1.299 -3.402; C -0.989 -3.969 0.000; C -0.919 -2.733 0.879; N 0.204 -1.852 0.578; C 1.495 -2.477 0.782; H -1.909 -4.518 0.211; H -0.153 -4.645 0.184; H -0.967 -3.688 -1.056; H -1.841 -2.159 0.771; H -0.854 -3.025 1.937; H 1.541 -2.954 1.769; H 2.294 -1.738 0.723; H 1.694 -3.238 0.021; C -2.792 2.482 -1.162; C -2.775 1.377 -0.116; N -1.951 0.232 -0.463; C -2.660 -0.663 -1.360; H -3.138 2.119 -2.131; H -3.460 3.291 -0.856; H -1.793 2.902 -1.295; H -3.803 1.030 0.055; H -2.417 1.790 0.827; H -2.924 -0.196 -2.317; H -3.595 -0.990 -0.888; H -2.080 -1.557 -1.591"}}, "rates": {"method": "Transition-state theory for this one path, with no tunnelling or recrossing. It's capped where the step or its reverse would outrun the collisions of hard spheres 5 Å across. It's the forward rate alone, in the high-pressure limit, so a small molecule at a reactor's pressure can be far slower, and a surface far faster. The rates aren't checked against measurements, and an error of 10 kJ/mol changes one 8-fold at 300 °C. The methods share their entropies, whose error can be tenfold too, and isn't in the spread.", "200 °C": {"log10_of_the_rate_per_s": {"ωB97M-V": -16.6, "PBE0-D3(BJ)": -15.8, "r²SCAN-D4": -15.3, "ωB97M(2)": -16.8}, "spread_across_methods_in_powers_of_ten": 1.5, "in_ωB97M-V": {"set_by": "the saddle", "ΔH_kJ_per_mol": 266, "log10_of_the_prefactor_of_exp(−ΔH/RT)_per_s": 12.8}}, "300 °C": {"log10_of_the_rate_per_s": {"ωB97M-V": -11.4, "PBE0-D3(BJ)": -10.7, "r²SCAN-D4": -10.3, "ωB97M(2)": -11.5}, "spread_across_methods_in_powers_of_ten": 1.2, "in_ωB97M-V": {"set_by": "the saddle", "ΔH_kJ_per_mol": 266, "log10_of_the_prefactor_of_exp(−ΔH/RT)_per_s": 12.9}}, "400 °C": {"log10_of_the_rate_per_s": {"ωB97M-V": -7.7, "PBE0-D3(BJ)": -7.1, "r²SCAN-D4": -6.8, "ωB97M(2)": -7.8}, "spread_across_methods_in_powers_of_ten": 1.1, "in_ωB97M-V": {"set_by": "the saddle", "ΔH_kJ_per_mol": 266, "log10_of_the_prefactor_of_exp(−ΔH/RT)_per_s": 12.9}}}, "species": [{"species": "Ta(NEtMe)5", "name": "pentakis(ethylmethylamido)tantalum", "formula": "C15H40N5Ta", "spin": "singlet", "starts_relaxed": {"by the learned potential": 60, "by DFT, until clearly higher": 2}, "in_PBE0-D3(BJ)": {"bonds_to_the_centre": [{"ligand": "NEtMe", "count": 4, "distances_Å": {"Ta–N": 2.04}, "bond_order": 0.92, "relaxed_force_constant_N_per_m": 271, "ligand's_intrinsic_charge_e": -0.31}, {"ligand": "NEtMe", "count": 1, "distances_Å": {"Ta–N": 1.977}, "bond_order": 1.01, "relaxed_force_constant_N_per_m": 355, "ligand's_intrinsic_charge_e": -0.25}], "angles_degrees": {"N–Ta–N": [86, 103, 104, 107, 146, 153]}, "centre's_charge_e": {"intrinsic": 1.52, "Bader": 2.68}, "dipole_moment_D": 0.83, "highest_filled_level_eV": -5.45, "orbital_gap_eV": 5.16, "zero_point_energy_kJ_per_mol": 1453.5, "entropy_at_298_K_J_per_mol_K": 787, "strongest_harmonic_infrared_bands_[cm⁻¹,km/mol]": [[1022, 457], [2963, 196], [2976, 413], [2999, 264], [3113, 177]], "atoms_Å": "Ta 0.000 0.000 0.000; C 2.064 3.113 -1.137; C 2.464 1.647 -1.044; N 1.814 0.933 0.040; C 2.551 1.132 1.272; H 0.997 3.201 -1.354; H 2.614 3.618 -1.934; H 2.265 3.648 -0.206; H 3.553 1.579 -0.918; H 2.224 1.162 -1.988; H 3.550 0.681 1.194; H 2.036 0.672 2.115; H 2.697 2.192 1.515; C -0.332 -0.128 3.898; C -1.186 0.359 2.737; N -0.415 1.026 1.703; C -0.196 2.415 2.003; H 0.225 0.693 4.355; H 0.387 -0.872 3.550; H -0.951 -0.585 4.674; H -1.967 1.034 3.119; H -1.719 -0.493 2.303; H 0.312 2.560 2.967; H -1.144 2.972 2.057; H 0.416 2.881 1.232; C 0.699 -2.359 -3.049; C 1.286 -1.064 -2.506; N 0.276 -0.147 -2.008; C -0.286 0.656 -3.059; H 0.180 -2.899 -2.255; H 1.481 -3.007 -3.451; H -0.017 -2.164 -3.851; H 1.881 -0.578 -3.294; H 1.992 -1.296 -1.703; H -1.071 1.303 -2.668; H -0.724 0.047 -3.862; H 0.474 1.301 -3.528; C 2.083 -3.550 0.394; C 1.544 -2.343 1.146; N 0.271 -1.846 0.654; C -0.816 -2.783 0.831; H 3.057 -3.834 0.797; H 2.203 -3.328 -0.667; H 1.425 -4.415 0.487; H 1.440 -2.602 2.211; H 2.275 -1.535 1.092; H -0.686 -3.690 0.230; H -1.763 -2.329 0.544; H -0.895 -3.090 1.884; C -2.946 2.452 -0.814; C -2.907 1.204 0.056; N -1.987 0.188 -0.421; C -2.626 -0.626 -1.435; H -3.202 2.218 -1.850; H -3.687 3.164 -0.442; H -1.971 2.946 -0.810; H -3.917 0.775 0.113; H -2.629 1.493 1.067; H -3.023 -0.035 -2.271; H -3.474 -1.176 -1.002; H -1.929 -1.352 -1.851"}}, {"species": "Ta(NHMe)(NEtMe)4", "name": "tetrakis(ethylmethylamido)(methylamido)tantalum", "formula": "C13H36N5Ta", "spin": "singlet", "starts_relaxed": {"by the learned potential": 56, "by DFT, until clearly higher": 2}, "in_PBE0-D3(BJ)": {"bonds_to_the_centre": [{"ligand": "NHMe", "count": 1, "distances_Å": {"Ta–N": 2.024}, "bond_order": 0.95, "relaxed_force_constant_N_per_m": 297, "ligand's_intrinsic_charge_e": -0.32}, {"ligand": "NEtMe", "count": 2, "distances_Å": {"Ta–N": 2.034}, "bond_order": 0.87, "relaxed_force_constant_N_per_m": 266, "ligand's_intrinsic_charge_e": -0.33}, {"ligand": "NEtMe", "count": 1, "distances_Å": {"Ta–N": 2.02}, "bond_order": 0.92, "relaxed_force_constant_N_per_m": 283, "ligand's_intrinsic_charge_e": -0.3}, {"ligand": "NEtMe", "count": 1, "distances_Å": {"Ta–N": 1.974}, "bond_order": 1.01, "relaxed_force_constant_N_per_m": 357, "ligand's_intrinsic_charge_e": -0.26}], "angles_degrees": {"N–Ta–N": [83, 85, 87, 88, 104, 105, 107, 146, 151]}, "centre's_charge_e": {"intrinsic": 1.53, "Bader": 2.69}, "dipole_moment_D": 0.74, "highest_filled_level_eV": -5.49, "orbital_gap_eV": 5.24, "zero_point_energy_kJ_per_mol": 1303.2, "entropy_at_298_K_J_per_mol_K": 753, "strongest_harmonic_infrared_bands_[cm⁻¹,km/mol]": [[902, 174], [1021, 261], [2954, 133], [2979, 228], [2991, 329]], "atoms_Å": "Ta 0.000 0.000 0.000; C 0.775 1.071 2.897; N 1.093 0.765 1.522; H 0.959 2.129 3.124; H -0.281 0.876 3.086; H 1.357 0.481 3.617; H 2.064 0.969 1.334; C 2.522 2.058 -2.670; C 2.161 1.701 -1.235; N 1.700 0.340 -1.063; C 2.750 -0.626 -1.254; H 2.825 3.106 -2.737; H 3.347 1.452 -3.047; H 1.664 1.908 -3.328; H 1.381 2.385 -0.891; H 3.037 1.895 -0.589; H 2.375 -1.634 -1.075; H 3.162 -0.605 -2.271; H 3.592 -0.456 -0.564; C -3.193 -0.121 2.263; C -2.461 -1.074 1.331; N -1.016 -0.982 1.444; C -0.496 -1.776 2.525; H -4.275 -0.245 2.179; H -2.945 0.912 2.015; H -2.918 -0.294 3.306; H -2.786 -2.106 1.534; H -2.761 -0.865 0.299; H 0.583 -1.644 2.608; H -0.939 -1.507 3.493; H -0.693 -2.847 2.370; C -1.759 2.103 -2.921; C -2.144 1.263 -1.714; N -1.249 1.415 -0.579; C -1.356 2.703 0.070; H -1.770 3.170 -2.696; H -0.758 1.838 -3.265; H -2.459 1.931 -3.742; H -3.165 1.520 -1.396; H -2.164 0.210 -2.001; H -1.006 3.522 -0.571; H -2.399 2.917 0.339; H -0.759 2.721 0.981; C 0.533 -3.865 -0.548; C -0.670 -2.968 -0.806; N -0.321 -1.617 -1.203; C -0.028 -1.573 -2.623; H 1.118 -3.482 0.292; H 1.189 -3.923 -1.419; H 0.216 -4.881 -0.304; H -1.294 -3.422 -1.589; H -1.277 -2.929 0.096; H 0.284 -0.575 -2.924; H -0.919 -1.847 -3.204; H 0.772 -2.267 -2.913"}}, {"species": "C2H4", "name": "ethylene", "formula": "C2H4", "smiles": "C=C", "spin": "singlet"}], "run_times": ["search over shapes, conformers and spins, with the learned potential OrbMol-v2, 3 runs (6 to 61 atoms): 14 to 1,913 s each on 4 vCPUs (AMD EPYC).", "PBE0-D3(BJ) relaxations and vibrations, in the DFT code, 2 runs (55 to 61 atoms): 1,357 to 1,493 s each on 32 vCPUs (AMD EPYC).", "single points in four functionals, with PBE0's charges and bond orders, in the DFT code, 3 runs (55 to 61 atoms): 423 to 631 s each on 32 vCPUs (AMD EPYC).", "PBE0-D3(BJ) relaxations and vibrations, in the DFT code (6 atoms): 10 s on 4 vCPUs (AMD EPYC).", "single points in four functionals, with PBE0's charges and bond orders, in the DFT code (6 atoms): 17 s on 4 vCPUs (AMD EPYC).", "PBE0 single points without and with spin–orbit coupling, in the DFT code, 2 runs (61 atoms): 61 to 70 s each on 32 vCPUs (AMD EPYC).", "PBE0 single points without and with spin–orbit coupling, in the DFT code (55 atoms): 84 s on 16 vCPUs (AMD EPYC).", "PBE0 single points without and with spin–orbit coupling, in the DFT code (6 atoms): 3 s on 4 vCPUs (AMD EPYC).", "search for the saddle point, with the learned potential OrbMol-v2 (61 atoms): 5,334 s on 4 vCPUs (AMD EPYC).", "PBE0-D3(BJ) saddle search and vibrations, in the DFT code (61 atoms): 1,228 s on 32 vCPUs (AMD EPYC)."]}